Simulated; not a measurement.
{"formula": "Bi4GeSe7", "space_group": "P-3m1", "property": "refractive index and optical absorption", "method": {"name": "r²SCAN+rVV10 by independent particles, moved to HSE06's gap, without excitons, local fields, phonons or spin–orbit coupling", "program": "dft", "known_error": "In our test on PbTe, whose gap spin–orbit coupling nearly closes, this method falsely made it a solar cell of 28% efficiency."}, "notes": ["Local fields would lower the index and the absorption most for light polarised perpendicular to its layers. In our tests on four layered semiconductors, that index less the one within the layers was 0.2 to 0.6 too high, so a large birefringence may be half the real one, and a small one many times too small or of the wrong sign. If p, d or f levels of Bi form a band edge, spin–orbit coupling mixes them, which can brighten a weak or forbidden transition, though not one that parity forbids.", "The onsets share the error of HSE06's gap. In our tests on 56 compounds of Tl, Pb or Bi, HSE06 without spin–orbit coupling missed the measured gap by 0.5 eV on average, and was usually too wide.", "The remaining notes are on the crystal's structure and ground state.", "The ground state's two gaps alone don't show whether spin–orbit coupling has inverted the bands.", "Without spin–orbit coupling, the gap in r²SCAN+rVV10 of a compound of Pb, Bi or Po can be far wider than the real one, as it is in PbTe and Bi₂Te₃.", "With spin–orbit coupling a gap in r²SCAN+rVV10 is usually too narrow, unless the bands are inverted, so it needn't be nearer the real one than the gap without."], "caution": "Some of these results are doubtful; see the notes after them.", "structure": {"cell": {"a": 4.114, "c": 22.826}, "sites": [["Bi", "2d", "1/3", "2/3", 0.1542], ["Bi", "2d", "1/3", "2/3", 0.4147], ["Ge", "1a", 0, 0, 0], ["Se", "1b", 0, 0, 0.5], ["Se", "2c", 0, 0, 0.2228], ["Se", "2d", "1/3", "2/3", 0.654], ["Se", "2d", "1/3", "2/3", 0.9321]], "relaxed_in": "r²SCAN+rVV10", "starting_structure": "a calculated one from the Alexandria database"}, "values": {"refractive_index_at_long_wavelengths": 4.27, "electronic_permittivity": 18.3, "refractive_index_at_589_nm": 5.88, "refractive_index_at_589_nm_by_polarisation": {"across c": 6.23, "along c": 5.14}, "birefringence_at_long_wavelengths": 0.199, "birefringence_at_589_nm": 1.087, "abbe_number": null, "onset_of_direct_absorption_at_1_per_μm_eV": 1.28, "onset_above_band_gap_eV": 0.42, "onset_of_direct_absorption_at_10_per_μm_eV": 1.72, "direct_absorption_at_589_nm_per_μm": 32, "efficiency_of_an_ideal_solar_cell_0.5_μm_thick_by_direct_absorption_percent": 20.9}, "ground_state": {"method": "r²SCAN+rVV10", "program": "dft", "energy_above_hull_meV_per_atom": 16, "magnetic_order": "none"}, "notes_on_the_results": {"notes": ["Spin–orbit coupling takes much of HSE06's gap, so this spectrum, which lacks it, may be far from the real one.", "Every transition is moved up by 0.20 eV, which makes the least direct gap 0.86 eV, as in HSE06. That is also its band gap.", "The transition across r²SCAN+rVV10's least direct gap, at A, is weak: its Kane energy 2|p|²/m is 0.45 eV, as a mean over polarisations (0.00 across c and 1.3 along c). The first transition at that point whose mean Kane energy is 1 eV or more lies 0.91 eV higher.", "Direct absorption that is under 1 per μm, but can still matter in a thick piece, begins at the least direct gap of 0.86 eV.", "The polarisations' onsets lie close together: their spread, from where one reaches 1 per μm to where all do, is 0.03 eV.", "Up to 8 eV, the mean ε₂, smoothed, has a peak of 45 at 2.9 eV.", "Light of 589 nm lies above the direct gap, so the index there is the real part of a complex one, which we haven't tested and which can change fast with the wavelength. The mean index rises by 0.4025 from 656 to 486 nm, for an Abbe number of 12.1, which doesn't count, since the crystal absorbs at or near those wavelengths.", "Sunlight (AM1.5G) offers 52.2 mA/cm² above the band gap of 0.86 eV, of which a film 500 nm thick on a mirror, with no reflection at its front, absorbs 40.2. With only the radiative loss of a perfect absorber with that gap, a film's efficiency would be 20.9%.", "Spin–orbit coupling, which is left out, narrows the least direct gap by 0.64 eV, and may move the onsets by as much. A solar cell's efficiency could be far from this one.", "Spin–orbit coupling may invert these bands, which would make this spectrum's edge false."]}, "run_times": {"this_property": ["HSE06 single point with band energies (12 atoms, 98 k-points, bands at 6 k-points): 50 s on 16 vCPUs (AMD EPYC).", "r²SCAN+rVV10 single point with independent-particle optics, 2 runs (12 atoms, 144 k-points): 34 s (1 k-point for the optics, 19 empty bands) and 5.8 min (60 empty bands) on 4 vCPUs (AMD EPYC).", "Together these used 39 vCPU-minutes."]}}